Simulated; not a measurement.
{"formula": "Ti12Al3Si", "space_group": "Pmmm", "property": "electric field gradients and quadrupole couplings", "method": {"name": "r²SCAN", "program": "dft", "known_error": "In our tests on 74 crystals, none a known magnet or with a U, 83 quadrupole couplings lay typically 10% from the measured ones, but small ones can be far off, and in four salts with nearly degenerate d orbitals Fe's Mössbauer splittings were mostly 1.6 to 3 times too large."}, "notes": ["The gradients are for atoms at rest. Vzz is the tensor's principal value of largest size. A coupling is the size of eQVzz/h, for the isotope's tabulated quadrupole moment Q (Stone, IAEA, INDC(NDS)-0833, 2021). A site's number counts its element's sites in the structure's order.", "The remaining notes are on the crystal's structure and ground state.", "r²SCAN can give a metal moments that are too large, or that the real one lacks, and can choose the wrong order."], "caution": "Some of these results are doubtful; see the notes after them.", "structure": {"cell": {"a": 5.115, "b": 5.088, "c": 10.151}, "sites": [["Ti", "2m", 0, 0.2494, 0], ["Ti", "2n", 0, 0.2529, 0.5], ["Ti", "2s", 0.5, 0, 0.1241], ["Ti", "2s", 0.5, 0, 0.3764], ["Ti", "4x", 0.2527, 0.5, 0.2552], ["Al", "1f", 0.5, 0.5, 0], ["Al", "2q", 0, 0, 0.2513], ["Si", "1h", 0.5, 0.5, 0.5]], "relaxed_in": "r²SCAN", "starting_structure": "a calculated one from the Alexandria database"}, "values": {"sites": {"Ti1": {"Vzz_1e21_V_per_m2": 4.57, "asymmetry": 0.07, "isotope": "49Ti", "quadrupole_coupling_size_MHz": 27.3, "highest_NQR_line_MHz": 5.85}, "Ti2": {"Vzz_1e21_V_per_m2": 2.77, "asymmetry": 0.87, "isotope": "49Ti", "quadrupole_coupling_size_MHz": 16.5, "highest_NQR_line_MHz": 3.25}, "Ti3": {"Vzz_1e21_V_per_m2": 4.66, "asymmetry": 0.0, "isotope": "49Ti", "quadrupole_coupling_size_MHz": 27.8, "highest_NQR_line_MHz": 5.97}, "Ti4": {"Vzz_1e21_V_per_m2": 3.65, "asymmetry": 0.44, "isotope": "49Ti", "quadrupole_coupling_size_MHz": 21.8, "highest_NQR_line_MHz": 4.58}, "Ti5": {"Vzz_1e21_V_per_m2": 3.95, "asymmetry": 0.19, "isotope": "49Ti", "quadrupole_coupling_size_MHz": 23.6, "highest_NQR_line_MHz": 5.03}, "Al1": {"Vzz_1e21_V_per_m2": -0.35, "asymmetry": 0.58, "Vzz_axis": "along b", "isotope": "27Al", "quadrupole_coupling_size_MHz": 1.23, "highest_NQR_line_MHz": 0.349}, "Al2": {"Vzz_1e21_V_per_m2": 0.16, "asymmetry": 0.71, "Vzz_axis": "along a", "isotope": "27Al", "quadrupole_coupling_size_MHz": 0.563, "highest_NQR_line_MHz": 0.156}, "Si": {"Vzz_1e21_V_per_m2": -0.76, "asymmetry": 0.2}}}, "ground_state": {"method": "r²SCAN", "program": "dft", "energy_above_hull_meV_per_atom": 72, "magnetic_order": "ferrimagnetic", "kind_of_order_is_decided_in_this_method": false}, "notes_on_the_results": {"notes": ["By Löwdin's projections, Al1's p orbital along the axis of Vzz holds 0.97 electrons, and the two across it 0.97 each on average; Al2's p orbital along the axis of Vzz holds 0.97 electrons, and the two across it 0.97 each on average. These counts move charge from anions to cations, so they compare only between sites with like neighbours, and to about 0.03 electron. In our tests an imbalance of under 0.2 electron followed the gradient poorly.", "At Ti1, Ti2, Ti3, Ti4, Ti5 and Si, a coarser mesh of k-points may change the gradient by up to a quarter, or by 0.04 × 10²¹ V/m² where it is small.", "The gradients are those of the magnetic state, whose order, uneven filling of the orbitals or slight distortion can give a site a gradient or an asymmetry that the structure's symmetry forbids. Where it makes a site's atoms differ, the largest is given. Vzz runs from +3.67 to +3.95 at Ti5 and from −0.76 to −0.62 at Si. An NQR line leaves out the hyperfine field of that order, which would split it.", "Where the asymmetry is near 1, Vzz's sign and axis say little.", "The remaining notes are on the crystal's structure and ground state.", "The magnetic order is undecided, since the lowest states are too close to rank with confidence.", "In its magnetic order, a distortion shifts atoms by up to 0.01 Å, which is averaged out in the structure that is given."]}, "run_times": {"this_property": ["r²SCAN single point with electric field gradients, 2 runs (32 atoms, spin-polarised): 2.3 min (112 k-points) and 2.5 min (192 k-points) on 16 vCPUs (AMD EPYC).", "r²SCAN single point (32 atoms, 192 k-points, spin-polarised): 3.2 min on 16 vCPUs (AMD EPYC).", "Together these used 2.1 vCPU-hours."]}}